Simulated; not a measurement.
{"formula": "FeRuO4", "space_group": "I4_1md", "property": "effective masses", "method": {"name": "r²SCAN+U without spin–orbit coupling or phonons, as the bare bands' conductivity masses, averaged over each edge's carriers at 300 K", "program": "The DFT code and BoltzTraP2 26.3.1", "known_error": "We have no test on magnets, whose masses depend strongly on the functional and the U."}, "notes": ["A carrier's mass is the harmonic mean over directions.", "The distance to the next band is the least at one k-point, among the states within 0.1 eV of the edge.", "The moments are held in their order, which a real crystal may have lost at 300 K. Another order, even of nearly the same energy, can halve or double a heavy mass.", "These masses can depend strongly on the U, and with the same U two codes differed by a quarter in one of our tests. Real carriers in such a crystal may hop as small polarons, which are left out.", "Coordinates of k are in the reciprocal axes of the conventional cell.", "The remaining notes are on the crystal's structure and ground state.", "r²SCAN+U can choose the wrong magnetic order, or give one to a crystal that really has none."], "caution": "Some of these results are doubtful; see the notes after them.", "values": {"electron_mass_mₑ": 2.4, "electron_masses_by_direction_mₑ": {"in the ab plane": 16, "along c": 0.89}, "electron_density_of_states_mass_mₑ": 8.3, "effective_density_of_conduction_states_at_300_K_per_cm3": 6e+20, "conduction_bottom_at": "zone-boundary point k = (1, 0, 0)", "distance_to_the_next_conduction_band_of_its_spin_eV": 0.24, "hole_mass_mₑ": 1.6, "hole_masses_by_direction_mₑ": {"in the ab plane": 1.4, "along c": 1.8}, "hole_density_of_states_mass_mₑ": 1.6, "effective_density_of_valence_states_at_300_K_per_cm3": 5.1e+19, "valence_top_at": "zone-boundary point k = (1, 0, 0)", "distance_to_the_next_valence_band_of_its_spin_eV": 0.31}, "structure": {"cell": {"a": 6.468, "c": 6.033}, "sites": [["Fe", "4a", 0, 0, 0], ["Ru", "4a", 0, 0, 0.4877], ["O", "8b", 0, 0.1981, 0.2525], ["O", "8b", 0, 0.1974, 0.7339]], "relaxed_in": "r²SCAN+U (U = 2.5 eV on Fe)", "starting_structure": "a calculated one from the Alexandria database"}, "ground_state": {"method": "r²SCAN+U", "program": "dft", "energy_above_hull_meV_per_atom": 0, "magnetic_order": "antiferromagnetic"}, "notes_on_the_results": {"notes": ["The gap of these bands, 0.33 eV, is well under HSE06's, 1.53, but HSE06 can overstate the gaps of such compounds, so either may be the nearer.", "The real crystal may be a metal, without these band edges.", "The remaining notes are on the crystal's structure and ground state.", "The crystal has moments on Ru, which has no U, and in our tests on such compounds the gap in r²SCAN+U was typically a third of HSE06's.", "The ground state leaves out spin–orbit coupling, which is strong on Ru, and can change or remove the moments, and with them the order and any gap."]}, "run_times": {"this_property": ["r²SCAN+U single point with band energies, 5 runs (12 atoms, 7×7×7 k-mesh, spin-polarised): from 32 s (bands at 95 k-points) to 42 s (bands at 320 k-points) on 16 vCPUs (AMD EPYC), summing to 3.2 min.", "BoltzTraP2, band interpolation and Boltzmann transport (12 atoms, 8 bands, 597 irreducible k-points): 10 s on 4 vCPUs (AMD EPYC).", "Together these used 51 vCPU-minutes."]}}